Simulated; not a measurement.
{"formula": "CaZn2Sb2", "space_group": "P-3m1", "property": "electric field gradients and quadrupole couplings", "method": {"name": "r²SCAN+rVV10", "program": "dft", "known_error": "In our tests on 74 crystals, 83 quadrupole couplings of various elements lay typically 10% from the measured ones, and within 25% four times in five, though small ones can be far off."}, "notes": ["The gradients are for atoms at rest. Vzz is the tensor's principal value of largest size. A coupling is the size of eQVzz/h, for the isotope's tabulated quadrupole moment Q (Stone, IAEA, INDC(NDS)-0833, 2021).", "Spin–orbit coupling is left out, which can move the gradients at and beside Sb. In our tests it moved some heavy elements' by next to nothing, and Bi's in Bi₂Se₃ by over half.", "The remaining notes are on the crystal's structure and ground state.", "With spin–orbit coupling a gap in r²SCAN+rVV10 is usually too narrow, so it needn't be nearer the real one than the gap without."], "caution": "The crystal's structure or ground state is in some doubt; see the notes after the results.", "structure": {"cell": {"a": 4.42, "c": 7.414}, "sites": [["Ca", "1a", 0, 0, 0], ["Zn", "2d", "1/3", "2/3", 0.3683], ["Sb", "2d", "1/3", "2/3", 0.7421]], "relaxed_in": "r²SCAN+rVV10", "starting_structure": "a measured one from the Crystallography Open Database"}, "values": {"sites": {"Ca": {"Vzz_1e21_V_per_m2": 0.171, "asymmetry": 0.0, "isotope": "43Ca", "quadrupole_coupling_size_MHz": 0.168, "highest_NQR_line_MHz": 0.036}, "Zn": {"Vzz_1e21_V_per_m2": 0.98, "asymmetry": 0.0, "isotope": "67Zn", "quadrupole_coupling_size_MHz": 2.89, "highest_NQR_line_MHz": 0.866}, "Sb": {"Vzz_1e21_V_per_m2": -2.79, "asymmetry": 0.0, "Vzz_axis": "along c (towards a neighbouring Zn)", "isotope": "121Sb", "quadrupole_coupling_size_MHz": 36.6, "highest_NQR_line_MHz": 11.0}}}, "ground_state": {"method": "r²SCAN+rVV10", "program": "dft", "energy_above_hull_meV_per_atom": 0, "magnetic_order": "none"}, "notes_on_the_results": {"notes": ["By Löwdin's projections, Sb's p orbital along the axis of Vzz holds 1.53 electrons, and the two across it 1.49 each on average. These counts move charge from anions to cations, so they compare only between sites with like neighbours, and to about 0.03 electron. So small an imbalance says little about the gradient.", "The remaining notes are on the crystal's structure and ground state.", "In r²SCAN+rVV10, a gap as narrow as this crystal's is often half the real one, or less."]}, "run_times": {"this_property": ["r²SCAN+rVV10 single point with electric field gradients (5 atoms, 375 k-points): 8 s on 4 vCPUs (Intel Xeon).", "r²SCAN+rVV10 single point (5 atoms, 375 k-points): 10 s on 4 vCPUs (Intel Xeon).", "Together these used 72 vCPU-seconds."]}}